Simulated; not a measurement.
{"formula": "ScTa4B6", "space_group": "Cmmm", "property": "surface energy and work function", "of": {"face": "(0 2 1)", "terminations": ["Sc, with Ta at 0.74 Å beneath it as cut", "Ta, with Ta at 0.71 Å beneath it as cut"]}, "method": {"name": "r²SCAN on a slab", "program": "dft", "known_error": "In our r²SCAN tests, work functions were 0.2 eV too low on average and up to 0.7 (37 faces of 16 crystals), and five elements' mean surface energies within 21% of measurement; compounds' are untested."}, "notes": ["The surface stress is rough: in our test on one face of a metal, it went from 0.8 to 1.9 N/m with the mesh and the thickness.", "The cut isn't flat, but goes round some atoms.", "The cut breaks 34.9 Ta–B (2.38 to 2.55 Å), 21.5 Ta–Ta (2.92 to 3.33 Å), 16.1 Sc–B (2.46 to 2.52 Å), 5.4 Sc–Ta (3.06 Å) and 2.7 Sc–Sc (3.33 Å) bonds per nm², for the two new faces together.", "The slab's two sides differ, so its energy and stress are their means, and any pair of numbers is in the order of the terminations.", "The slab is bare and stoichiometric. A learned potential (PET-OMat) chose its cut and starting positions, from which r²SCAN relaxed it, with its middle held. A reconstruction may have been missed, and no other thickness was tried.", "The values leave out spin–orbit coupling."], "structure": {"cell": {"a": 3.139, "b": 22.796, "c": 3.327}, "sites": [["Sc", "2a", 0, 0, 0], ["Ta", "4i", 0, 0.3849, 0], ["Ta", "4j", 0, 0.1946, 0.5], ["B", "4i", 0, 0.2731, 0], ["B", "4j", 0, 0.0828, 0.5], ["B", "4j", 0, 0.4598, 0.5]], "relaxed_in": "r²SCAN", "starting_structure": "a calculated one, made by putting other elements into a structure from the Materials Project or the Crystallography Open Database and relaxing it with the learned potential PET-OMat", "slab": {"atoms": 44, "thickness_A": 12.8, "surface_cell": {"a": 3.14, "b": 11.98, "gamma": 97.5}}}, "values": {"mean_surface_energy_J_per_m2": 4.13, "work_function_eV": [3.57, 4.23], "mean_tensile_surface_stress_averaged_over_directions_N_per_m": 2.1, "outer_atoms_move_out_from_slab_middle_A": [{"Sc": 0.01}, {"Ta": -0.19}]}, "ground_state": {"method": "r²SCAN", "program": "dft", "energy_above_hull_meV_per_atom": 0, "magnetic_order": "none"}, "notes_on_the_results": {"notes": ["Another cut of this face gives 4.12 J/m², as the mean of its two sides.", "Another cut of this face gives 4.36 J/m²."]}, "run_times": {"this_property": ["The learned potential PET-OMat, first guess at the structure, which DFT may not use (11 atoms): 9 s on 4 vCPUs (AMD EPYC).", "The learned potential PET-OMat, screening and relaxations of candidate slabs, 4 runs (at most 112 atoms): from 27 s (1 face) to 3.6 min (15 faces) on 16 vCPUs (Intel Xeon), summing to 5.8 min.", "r²SCAN relaxation in a fixed cell, 6 runs (cell with vacuum): from 7 s (11 atoms, 132 k-points, 5 steps) to 1.7 min (88 atoms, 24 k-points, 6 steps) on 16 vCPUs (AMD EPYC), summing to 6.1 min.", "r²SCAN single point (11 atoms, 306 k-points, cell with vacuum): 55 s on 4 vCPUs (Intel Xeon).", "r²SCAN single point, 9 runs: from 17 s (11 atoms, 1,836 k-points) to 1.7 min (88 atoms, 54 k-points, cell with vacuum) on 16 vCPUs, summing to 7.7 min.", "Together these used 5.3 vCPU-hours.", "These runs were for 6 cuts of its faces together."]}}